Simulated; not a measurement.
{"formula": "Ag2CuPuCl8", "space_group": "P-1", "property": "relaxed structure and formation energy", "method": {"name": "r²SCAN+rVV10", "program": "dft", "known_error": "On compounds of Pa to Cm in our tests, with or without rVV10, it missed over 50 measured formation enthalpies by 0.07 to 0.08 eV per atom and 147 volumes by 2.2% on average."}, "notes": ["A learned potential took the relaxation's first steps, and DFT finished it. No distortion of lower symmetry was looked for, except any that an order of spins or orbitals brings, so the crystal may be unstable against one.", "The values with spin–orbit coupling rest on a further run, with no atom moved and the spins started along c. All the others leave it out. With Pa to Cm we haven't tested the coupling's effect on the formation energy against measurement, and it can differ much between functionals and between programs.", "The hull is built from a list of measured and predicted phases of these elements, in the same method. Most of those were relaxed by a learned potential and then loosely by DFT, which in a few left the potential's cell as it was.", "In our tests the cohesive energies of 22 transition metals missed by 0.4 eV per atom on average, and a compound carries its elements' errors in proportion.", "In our tests the cohesive energies of Th to Cm missed by up to 1 eV per atom.", "The density takes Pu's mass number as 244.", "A label such as Cl1 counts that element's sites, in the structure's order.", "Our list of phases has no other structure of this formula, so none was compared.", "r²SCAN binds monovalent Cu in halides too weakly against divalent Cu and the metal, by 0.3 to 0.5 eV for each Cu atom in our tests against measurement. So it makes the real CuCl, CuBr and CuI unstable, and halides with less Cu too stable.", "A partly filled 5f shell has several states in r²SCAN, and a calculation can end in one that is up to 0.1 eV per atom above the lowest, with another gap and another ranking of the magnetic orders.", "The moments on plutonium are the spins alone, without the orbital moment, which opposes the spin and is usually as large or larger. The real moments on plutonium, and their order, may be quite different, or they may vanish.", "Plutonium has no stable isotope, so this crystal is radioactive.", "Its gap is called direct or indirect in the zone of the magnetic cell, which is twice as large as the crystal's primitive cell and folds its bands. r²SCAN puts the filled 5f levels of plutonium too high and the empty ones too low, so the real gap may be much wider than r²SCAN's, as it was by 1.5 to 2 eV in our tests of three dioxides.", "r²SCAN+rVV10 can choose the wrong magnetic order, or give one to a crystal that really has none."], "caution": "Some of these results are doubtful; see the notes after them.", "structure": {"cell": {"a": 6.01, "b": 6.264, "c": 7.648, "alpha": 87.6, "beta": 88.49, "gamma": 86.19}, "sites": [["Ag", "2i", 0.5036, 0.5117, 0.225], ["Cu", "1a", 0, 0, 0], ["Pu", "1b", 0, 0, 0.5], ["Cl", "2i", 0.2135, 0.15, 0.7677], ["Cl", "2i", 0.2566, 0.1547, 0.2562], ["Cl", "2i", 0.2295, 0.6907, -0.0013], ["Cl", "2i", 0.2565, 0.6503, 0.502]], "relaxed_in": "r²SCAN+rVV10", "before_relaxation": {"source": "a calculated one from the Alexandria database", "space_group": "P-1", "cell": {"a": 6.679, "b": 6.717, "c": 7.809, "alpha": 85.78, "beta": 85.02, "gamma": 76.12}, "sites": [["Ag", "2i", 0.4578, 0.4413, 0.2388], ["Cu", "1a", 0, 0, 0], ["Pu", "1b", 0, 0, 0.5], ["Cl", "2i", 0.1673, 0.1202, 0.7569], ["Cl", "2i", 0.2519, 0.1361, 0.2791], ["Cl", "2i", 0.2543, 0.6903, 0.0016], ["Cl", "2i", 0.2555, 0.6392, 0.5154]]}}, "values": {"formation_energy_eV_per_atom": -1.287, "energy_above_hull_meV_per_atom": 35, "cohesive_energy_eV_per_atom": 3.34, "band_gap_eV": 0.39, "gap_is_direct": true, "least_direct_gap_eV": 0.39, "density_g_per_cm3": 4.67, "volume_Å3_per_atom": 23.91, "magnetic_order": "antiferromagnetic", "kind_of_order_is_decided_in_this_method": true, "net_moment_μB_per_formula_unit": 0.0, "formation_energy_with_spin_orbit_eV_per_atom": -1.295, "band_gap_with_spin_orbit_eV": 0.5, "dimensions_of_bonding": 3, "is_polar": false, "nearest_neighbours_Å": {"Cu–Cl": 2.3, "Ag–Cl": 2.59, "Pu–Cl": 2.59}, "neighbours": {"Ag": "6 Cl at 2.59 to 2.81 Å [AgCl₆ octahedron, angles 78 to 97°]", "Cu": "6 Cl (2 at 2.30, 2 at 2.36 and 2 at 2.77 Å) [CuCl₆ octahedron, uneven bonds, angles 86 to 94°]", "Pu": "6 Cl (4 at 2.59 and 2 at 2.68 Å) [PuCl₆ octahedron, angles 84 to 96°]", "Cl1": "1 Cu at 2.36 Å, 1 Pu at 2.68 Å and 1 Ag at 2.81 Å", "Cl2": "1 Pu at 2.59 Å, 1 Ag at 2.76 Å and 1 Cu at 2.77 Å", "Cl3": "1 Cu at 2.30 Å and 2 Ag at 2.59 and 2.62 Å", "Cl4": "1 Pu at 2.59 Å and 2 Ag at 2.69 Å"}, "shortest_distances_of_other_pairs_Å": {"Ag–Ag": 3.45, "Cu–Pu": 3.82}, "lowest_mixture_of_other_formulas": [{"formula": "PuCl4", "space_group": "C2/c", "share_of_atoms": 0.417, "formation_energy_eV_per_atom": -2.151, "structure_is_by_analogy": true}, {"formula": "AgCl", "space_group": "Fm-3m", "share_of_atoms": 0.333, "formation_energy_eV_per_atom": -0.673, "structure_is_from": "the Materials Project"}, {"formula": "CuCl2", "space_group": "C2/m", "share_of_atoms": 0.25, "formation_energy_eV_per_atom": -0.804, "structure_is_from": "the Materials Project"}], "energy_above_that_mixture_meV_per_atom": 35}, "notes_on_the_results": {"notes": ["The crystal's relaxation moved far from the starting structure.", "Through its 6 Cl, Ag shares edges with 2 Ag, and corners with 4 Cu and 4 Pu. Through its 6 Cl, Cu shares edges with 2 Pu, and corners with 8 Ag. Through its 6 Cl, Pu shares edges with 2 Cu, and corners with 8 Ag.", "The formation energy is relative to fcc Ag, fcc Cu, distorted δ-Pu (not its usual form, antiferromagnetic in r²SCAN+rVV10, unlike the real metal) and Cl₂ molecules.", "Spin–orbit coupling changes the gap by at most a third, and on average narrows the direct gaps by under a third of the least one, so the bands are taken not to be inverted by it."]}, "run_times": {"relaxation_and_ground_state": ["The learned potential PET-OMat, first guess at the structure, which DFT may not use (12 atoms): 8 s on 4 vCPUs (AMD EPYC).", "r²SCAN+rVV10 single point, 27 runs (spin-polarised): from 13 s (12 atoms, 48 k-points, light settings) to 5.8 min (12 atoms, 32 k-points) on 16 vCPUs, summing to 32 min.", "r²SCAN+rVV10 relaxation, with its SCF unconverged (12 atoms, 60 k-points, spin-polarised): 4.9 min on 16 vCPUs (Intel Xeon).", "r²SCAN+rVV10 relaxation, 2 runs (12 atoms, spin-polarised): 1.9 min (64 k-points, 2 steps) and 36 min (60 k-points, 14 steps) on 16 vCPUs (Intel Xeon).", "r²SCAN+rVV10 single point with band energies, 4 runs (24 atoms, spin-polarised): from 97 s (72 k-points, bands at 30 k-points) to 9.5 min (72 k-points, bands at 156 k-points) on 16 vCPUs, summing to 18 min.", "r²SCAN+rVV10+SOC single point with band energies, 2 runs (24 atoms, 24 k-points): 13 min (bands at 12 k-points) and 81 min (with a search for the band edges over many further k-points) on 16 vCPUs (Intel Xeon).", "Together these used 50 vCPU-hours."]}}